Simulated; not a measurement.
{"formula": "MgIn2VO6", "space_group": "P1", "property": "phonon spectrum", "method": {"name": "harmonic phonons by finite displacements in r²SCAN+U", "program": "The DFT code for the forces and phonopy 4.13 for the interpolation, with our own scripts for the force constants and sums", "known_error": "In our tests of r²SCAN on magnetic insulators, mostly with a U, the highest optical frequency at Γ, without any longitudinal shift, was typically 1% from the measured one and at worst 35% (17 crystals), and the entropy, which lacks the spins' part, up to 22% too low (4)."}, "notes": ["The force constants are from frozen waves at 8 distinct wavevectors, on a superlattice that is at least 10 Å across.", "The LO–TO splitting is from Born charges and ε∞ found by perturbation theory with PBEsol+U, on the crystal as relaxed in PBEsol+U, with a U of 2.4 eV on V, so the longitudinal modes and the highest frequency are less sure than the rest.", "The optical frequencies at Γ are without the shift of the longitudinal modes.", "The sums over the modes are given whether or not the crystal survives to each temperature, and leave out anharmonicity, thermal expansion and the spins' part.", "An instability between the calculated wavevectors could be missed, as could a weak one to a uniform strain.", "The Debye temperature is that of a Debye spectrum with the same mean frequency, and can lie far from the usual one, which rests on the sound waves.", "The dispersion's lines are in the reciprocal axes of the conventional cell, and run from Γ up to the wave that doubles the primitive cell. A point with * is interpolated, which is least sure for the lowest branches, and can make a real mode imaginary. At ζ = 0 the longitudinal modes have their shift for that direction.", "Wavevectors q are in the reciprocal axes of the conventional cell.", "The remaining notes are on the crystal's structure and ground state.", "r²SCAN+U can choose the wrong magnetic order, or give one to a crystal that really has none.", "A U can give moments to a compound with one d electron that really has none, as it does the metal SrVO₃, and VO₂, whose ions really pair."], "caution": "The crystal's structure or ground state is in some doubt; see the notes after the results.", "structure": {"cell": {"a": 5.227, "b": 5.296, "c": 5.541, "alpha": 61.62, "beta": 89.63, "gamma": 60.68}, "sites": [["Mg", "1a", 0, 0, 0], ["In", "1a", 0.2897, 0.4306, 0.8494], ["In", "1a", 0.78, 0.4452, 0.3431], ["V", "1a", 0.4955, 0.0069, 0.4854], ["O", "1a", 0.1293, 0.5046, 0.1973], ["O", "1a", 0.2446, 0.9206, 0.6848], ["O", "1a", 0.3777, 0.9257, 0.1981], ["O", "1a", 0.6217, 0.1654, 0.6892], ["O", "1a", 0.7024, 0.1791, 0.2002], ["O", "1a", 0.8607, 0.5446, 0.6773]], "relaxed_in": "r²SCAN+U (U = 1 eV on V)", "starting_structure": "a calculated one from the Alexandria database"}, "values": {"has_imaginary_modes": false, "highest_frequency_cm-1": 743, "optical_frequencies_at_gamma_cm-1": [135, 170, 174, 207, 227, 238, 256, 263, 296, 303, 318, 331, 346, 379, 387, 403, 426, 439, 455, 472, 488, 520, 537, 586, 598, 604, 686], "highest_longitudinal_frequency_at_gamma_cm-1": 743, "frequencies_at_zone_boundary_cm-1": {"q = (1/2, 1/2, 1/2)": [91, 112, 114, 129, 133, 174, 219, 231, 232, 259, 274, 288, 315, 329, 335, 356, 371, 383, 414, 436, 473, 484, 492, 522, 537, 557, 582, 608, 648, 688], "q = (0, 1/2, 1/2)": [92, 111, 112, 118, 137, 148, 213, 241, 254, 259, 283, 302, 316, 328, 335, 350, 370, 397, 421, 423, 439, 473, 491, 511, 541, 556, 608, 626, 635, 680], "q = (0, 1/2, 0)": [95, 118, 119, 123, 131, 170, 210, 228, 245, 260, 273, 288, 324, 328, 332, 363, 368, 383, 410, 422, 462, 480, 497, 507, 547, 554, 587, 615, 630, 697], "q = (1/2, 0, 0)": [97, 108, 109, 121, 144, 150, 213, 231, 256, 269, 286, 297, 310, 325, 340, 356, 365, 374, 409, 425, 448, 458, 490, 507, 533, 548, 607, 610, 661, 706], "q = (1/2, 0, 1/2)": [97, 113, 120, 125, 131, 170, 226, 228, 235, 261, 278, 290, 313, 342, 361, 369, 372, 383, 412, 425, 463, 477, 504, 516, 538, 547, 580, 613, 632, 719], "q = (0, 0, 1/2)": [101, 109, 118, 120, 126, 144, 239, 243, 251, 273, 288, 297, 313, 331, 344, 345, 386, 389, 410, 426, 444, 461, 489, 539, 552, 573, 578, 591, 639, 717], "q = (1/2, 1/2, 0)": [101, 104, 110, 120, 129, 150, 221, 245, 253, 259, 286, 305, 316, 325, 337, 363, 368, 390, 402, 425, 450, 470, 478, 499, 531, 547, 607, 610, 648, 724]}, "dispersion_cm-1": {"(ζ, 0, 0)": {"ζ = 0": [0, 0, 0, 136, 171, 175, 210, 227, 245, 258, 264, 301, 316, 322, 331, 356, 380, 388, 404, 427, 454, 467, 481, 515, 529, 584, 597, 603, 661, 701], "ζ = 1/4*": [60, 67, 117, 124, 155, 165, 211, 221, 235, 261, 279, 298, 312, 331, 338, 360, 377, 385, 400, 425, 444, 463, 484, 514, 529, 568, 602, 608, 661, 704], "ζ = 1/2": [97, 108, 109, 121, 144, 150, 213, 231, 256, 269, 286, 297, 310, 325, 340, 356, 365, 374, 409, 425, 448, 458, 490, 507, 533, 548, 607, 610, 661, 706]}, "(0, ζ, 0)": {"ζ = 0": [0, 0, 0, 134, 171, 174, 212, 238, 245, 258, 267, 303, 310, 323, 332, 353, 385, 401, 404, 429, 455, 463, 478, 511, 535, 586, 597, 600, 634, 695], "ζ = 1/4*": [70, 78, 119, 123, 145, 159, 209, 236, 242, 256, 275, 304, 314, 324, 345, 354, 374, 386, 408, 422, 454, 474, 483, 513, 538, 570, 590, 610, 635, 699], "ζ = 1/2": [95, 118, 119, 123, 131, 170, 210, 228, 245, 260, 273, 288, 324, 328, 332, 363, 368, 383, 410, 422, 462, 480, 497, 507, 547, 554, 587, 615, 630, 697]}, "(0, 0, ζ)": {"ζ = 0": [0, 0, 0, 135, 170, 174, 221, 233, 240, 259, 279, 299, 310, 326, 336, 365, 383, 397, 413, 427, 442, 472, 473, 512, 533, 586, 597, 601, 630, 709], "ζ = 1/4*": [60, 66, 101, 134, 150, 156, 221, 235, 246, 263, 289, 304, 311, 326, 338, 357, 385, 391, 414, 426, 445, 465, 482, 521, 540, 583, 590, 595, 634, 713], "ζ = 1/2": [101, 109, 118, 120, 126, 144, 239, 243, 251, 273, 288, 297, 313, 331, 344, 345, 386, 389, 410, 426, 444, 461, 489, 539, 552, 573, 578, 591, 639, 717]}}, "density_of_states": {"bin_width_cm-1": 40, "percent_of_modes": [0, 1, 8, 10, 1, 7, 8, 8, 9, 8, 6, 7, 6, 6, 4, 6, 2, 3, 0]}, "mean_frequency_cm-1": 359, "mean_frequency_by_element_cm-1": {"Mg": 320, "In": 168, "V": 315, "O": 437}, "debye_temperature_of_the_mean_frequency_K": 689, "widest_gap_cm-1": 31, "branch_groups": [{"branches": 6, "range_cm-1": [0, 176], "kinetic_energy_percent": {"In": 77, "O": 12}}, {"branches": 23, "range_cm-1": [207, 663], "kinetic_energy_percent": {"O": 71, "Mg": 12, "V": 11}}, {"branches": 1, "range_cm-1": [680, 743], "kinetic_energy_percent": {"O": 88}}], "zero_point_energy_meV_per_atom": 66.8, "vibrational_free_energy_meV_per_atom": {"50 K": 67, "100 K": 65, "200 K": 58, "298 K": 42, "600 K": -40, "1000 K": -205}, "vibrational_entropy_J_per_K_mol_atoms": {"50 K": 0.9, "100 K": 3.9, "200 K": 11.4, "298 K": 18.2, "600 K": 33.2, "1000 K": 45.4}, "isochoric_heat_capacity_J_per_K_mol_atoms": {"50 K": 2.3, "100 K": 6.9, "200 K": 14.9, "298 K": 19.1, "600 K": 23.2, "1000 K": 24.3}, "isochoric_specific_heat_at_298_K_J_per_g_K": 0.476, "mean_on_site_force_constant_N_per_m": {"Mg": 161, "In": 263, "V": 363, "O": 200}, "rms_displacement_along_one_axis_at_298_K_Å": {"Mg": 0.074, "In": 0.067, "V": 0.063, "O": 0.075}, "rms_displacement_along_one_axis_at_0_K_Å": {"Mg": 0.05, "In": 0.033, "V": 0.037, "O": 0.054}, "rms_displacement_by_axis_at_298_K_Å": {"Mg": {"a": 0.07, "b": 0.072, "c": 0.075}, "In": {"a": 0.063, "b": 0.065, "c": 0.069}, "V": {"a": 0.062, "b": 0.06, "c": 0.064}, "O": {"a": 0.071, "b": 0.073, "c": 0.077}}}, "ground_state": {"method": "r²SCAN+U", "program": "dft", "energy_above_hull_meV_per_atom": 65, "magnetic_order": "ferromagnetic", "kind_of_order_is_decided_in_this_method": false}, "notes_on_the_results": {"notes": ["The zone's boundary is listed only where a wave doubles the cell. The softest mode there has 68% of its kinetic energy on In, 16% on O and 14% on V.", "The forces are those of its calculated ferromagnetic order at 0 K.", "The remaining notes are on the crystal's structure and ground state.", "The magnetic order is undecided, since the lowest states are too close to rank with confidence.", "The gap depends on the order: in r²SCAN+U and on the same k-points, another state, with opposed spins and no net moment, has a gap that is 0.15 eV wider."]}, "run_times": {"this_property": ["r²SCAN+U single point, 280 runs (spin-polarised): from 12 s (10 atoms, 6×6×6 k-mesh) to 1.7 min (20 atoms, 108 k-points) on 16 vCPUs, summing to 3.0 h.", "PBEsol+U single point, 4 runs (10 atoms, spin-polarised): from 10 s (48 k-points, light settings) to 23 s (100 k-points) on 4 vCPUs (Intel Xeon), summing to 66 s.", "PBEsol+U search for the lowest filling of the orbitals, 2 runs (10 atoms, 3×3×3 k-mesh, spin-polarised, light settings): 10 to 36 s each on 4 vCPUs (Intel Xeon).", "PBEsol+U relaxation, 2 runs (10 atoms, spin-polarised): 22 s (100 k-points, 8 steps) and 23 s (7×7×7 k-mesh, 2 steps) on 16 vCPUs (Intel Xeon).", "PBEsol+U single point with band energies, 2 runs (10 atoms, 7×7×7 k-mesh, spin-polarised): 27 s (bands at 263 k-points) and 57 s (bands at 45 k-points) on 16 vCPUs (Intel Xeon).", "PBEsol+U DFPT permittivity and Born charges with their ground state (10 atoms, 6×6×6 k-mesh, further k-points of its own for the field's response, spin-polarised): 1.9 min on 16 vCPUs (Intel Xeon).", "phonopy, phonon spectrum and thermal properties from given force constants (10 atoms): 5 s on 4 vCPUs (Intel Xeon).", "phonopy, phonon density of states from given force constants (10 atoms): 3 s on 4 vCPUs (Intel Xeon).", "phonopy, phonon dispersion from given force constants (10 atoms): 1 s on 4 vCPUs (Intel Xeon).", "Together these used 49 vCPU-hours."]}}